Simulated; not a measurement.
{"formula": "CrNi3Pd4", "space_group": "C2/m", "property": "relaxed structure and formation energy", "method": {"name": "r²SCAN", "program": "dft", "known_error": "On magnetic metals in our tests, it missed measured formation enthalpies by 0.08 eV per atom and volumes by 2% on average. Its competing phases and elements may have used any of our builds. Put on one zero, their energies agreed within 0.13 meV per atom in nine of ten, but about one magnetic run in fifty ended in another state."}, "notes": ["A learned potential took the relaxation's first steps, and DFT finished it. No distortion of lower symmetry was looked for, except any that an order of spins or orbitals brings, so the crystal may be unstable against one.", "The hull is built from a list of measured and predicted phases of these elements, in the same method. Most of those were relaxed by a learned potential and then loosely by DFT, which in a few left the potential's cell as it was.", "In our tests the cohesive energies of 22 transition metals missed by 0.4 eV per atom on average, and a compound carries its elements' errors in proportion.", "The states at the Fermi level are averaged over about 0.1 eV.", "A label such as Ni1 counts that element's sites, in the structure's order.", "Our list of phases has no other structure of this formula, so none was compared.", "r²SCAN puts the magnetic metals Cr, Fe and Co too low in energy beside many of their compounds, so one that has been made can seem unstable, most of all where that element is among its competing phases. In our tests, the formation energies of CoSb, Co₂P, Zr₂Co, HfCo₂, FeGe, FeSi and Cr₃Si lay about 0.1 to 0.2 eV per atom above measured ones, but those of Pt's alloys with Cr or Fe (CrPt₃, FePt, FePt₃ and Fe₃Pt) lay about as far below.", "r²SCAN can give a metal moments that are too large, or that the real one lacks, and can choose the wrong order."], "caution": "Some of these results are doubtful; see the notes after them.", "values": {"formation_energy_eV_per_atom": 0.001, "energy_above_hull_meV_per_atom": 85, "cohesive_energy_eV_per_atom": 4.23, "band_gap_eV": 0.0, "states_at_fermi_level_per_eV_per_atom": 1.03, "unenhanced_sommerfeld_coefficient_mJ_per_K2_per_mol_of_atoms": 2.42, "density_g_per_cm3": 10.19, "volume_Å3_per_atom": 13.32, "magnetic_order": "ferrimagnetic", "kind_of_order_is_decided_in_this_method": true, "net_moment_μB_per_formula_unit": 3.29, "dimensions_of_bonding": 3, "is_polar": false, "nearest_neighbours_Å": {"Ni–Pd": 2.59, "Cr–Pd": 2.64}, "neighbours": {"Cr": "8 Pd (4 at 2.64, 2 at 2.65 and 2 at 2.66 Å) and 4 Ni at 2.74 Å [cuboctahedron]", "Ni1": "8 Pd at 2.63 Å and 4 Ni at 2.68 Å [cuboctahedron]", "Ni2": "8 Pd at 2.59 to 2.67 Å, 2 Ni at 2.68 Å and 2 Cr at 2.74 Å [cuboctahedron]", "Pd1": "5 Ni at 2.63 to 2.67 Å, 3 Cr (2 at 2.64 and 1 at 2.65 Å) and 4 Pd (2 at 2.72 and 2 at 2.73 Å) [cuboctahedron]", "Pd2": "7 Ni at 2.59 to 2.65 Å, 1 Cr at 2.66 Å and 4 Pd (2 at 2.67 and 2 at 2.72 Å) [cuboctahedron]"}, "shortest_distances_of_other_pairs_Å": {"Cr–Cr": 3.83}, "lowest_mixture_of_other_formulas": [{"formula": "CrPd3", "space_group": "Pm-3m", "share_of_atoms": 0.5, "formation_energy_eV_per_atom": -0.161, "structure_is_from": "the Materials Project"}, {"formula": "Ni", "share_of_atoms": 0.333}, {"formula": "NiPd3", "space_group": "P4/mmm", "share_of_atoms": 0.167, "formation_energy_eV_per_atom": -0.023, "structure_is_by_analogy": true}], "energy_above_that_mixture_meV_per_atom": 85}, "structure": {"cell": {"a": 8.215, "b": 3.83, "c": 7.662, "beta": 117.83}, "sites": [["Cr", "2a", 0, 0, 0], ["Ni", "2c", 0, 0, 0.5], ["Ni", "4i", 0.4994, 0, 0.2552], ["Pd", "4i", 0.2503, 0, 0.8734], ["Pd", "4i", 0.2509, 0, 0.3787]], "relaxed_in": "r²SCAN", "before_relaxation": {"source": "a calculated one from the Alexandria database", "space_group": "C2/m", "cell": {"a": 8.223, "b": 3.87, "c": 7.718, "beta": 117.98}, "sites": [["Cr", "2a", 0, 0, 0], ["Ni", "2c", 0, 0, 0.5], ["Ni", "4i", 0.5, 0, 0.2497], ["Pd", "4i", 0.2484, 0, 0.8729], ["Pd", "4i", 0.251, 0, 0.3761]]}}, "notes_on_the_results": {"notes": ["The formation energy is relative to antiferromagnetic bcc Cr, ferromagnetic fcc Ni and fcc Pd (ferromagnetic in r²SCAN, unlike the real metal; the moments lower that metal by about 10 meV per Pd atom).", "In its magnetic order, a distortion shifts atoms by up to 0.03 Å, which is averaged out in the structure that is given."]}, "run_times": {"relaxation_and_ground_state": ["The learned potential PET-OMat, first guess at the structure, which DFT may not use (8 atoms): 8 s on 4 vCPUs (Intel Xeon).", "r²SCAN single point, 3 runs (8 atoms, spin-polarised): from 16 s to 20 s (both of those: 324 k-points, light settings) on 4 vCPUs (AMD EPYC), summing to 55 s.", "r²SCAN single point, 9 runs (spin-polarised): from 10 s (16 atoms, 192 k-points, light settings) to 2.4 min (32 atoms, 108 k-points, light settings) on 16 vCPUs (AMD EPYC), summing to 6.9 min.", "r²SCAN relaxation, 3 runs (spin-polarised): from 25 s (8 atoms, 400 k-points, 6 steps) to 2.5 min (16 atoms, 200 k-points, 8 steps) on 16 vCPUs (AMD EPYC), summing to 3.3 min.", "r²SCAN single point (16 atoms, 162 k-points, spin-polarised, light settings): 6.5 min on 16 vCPUs (AMD EPYC).", "r²SCAN single point, 3 runs (16 atoms, spin-polarised): from 2.6 min (162 k-points, light settings) to 6.7 min (450 k-points) on 4 vCPUs (Intel Xeon), summing to 13 min.", "r²SCAN relaxation, 2 runs (16 atoms, 200 k-points, spin-polarised): 3.4 min (5 steps) and 6.0 min (7 steps) on 4 vCPUs (Intel Xeon).", "r²SCAN single point with band energies (16 atoms, 450 k-points, bands at 301 k-points, spin-polarised): 3.8 min on 16 vCPUs (Intel Xeon).", "Together these used 7.0 vCPU-hours."]}}